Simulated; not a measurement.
{"series": "Knocking atoms off β-Si₃N₄(0001) with 6.0 NH₂ and 6.0 NH per nm², then modified (added HCl: 1 in the cell, or 0.7 per nm²), along the normal", "what_changes": "the kicked atoms", "about": "These values are gathered from the members' own records, and the series may have further members that aren't given here. A pair of members is compared in the methods that have both. The methods disagree on it if two put it in opposite orders, each by more than any stated margin, and it's otherwise too close to tell if one is within that margin. Signs are counted likewise. A percentage is null where the mean size is within the margin. Agreement between methods doesn't show that they're right.", "quantities": [{"quantity": "the least kick that takes it off, in eV", "methods_and_checks": ["Molecular dynamics in r²SCAN in VASP, on few k-points, with each threshold found to within 3%. Where surfaces are compared, each has one site, chosen for its few bonds to the host, and beside a foreign atom if any is. It needn't be the easiest site. A group's atoms all get the same velocity, and the threshold for a recoil of just one of them could be quite different. A sample was searched again in other functionals. Three thresholds in r²SCAN were checked against electron-beam damage. A threshold's largest part is the energy to free an atom, which was checked by 24 elements' cohesive energies, without zero-point or spin–orbit terms. In r²SCAN those are a mean of 0.36 eV (6%) off, and the differences between elements 0.51 eV (25%), of which 94% have the right sign. The three thresholds meet the marks that were set beforehand, and those differences miss theirs, of 20%. Neither check has a surface of this sort, so it's unchecked."], "members": [{"member": "Cl from atom 152, with 0 bonds to the rest", "note": "Its own record lists doubts.", "r²SCAN": 5.67}, {"member": "NH₃ from atom 132, with 1 bond to Si", "note": "Its own record lists doubts.", "r²SCAN": 3.34}, {"member": "Si(NH₃) from atom 103, with 3 bonds to N", "note": "Si leaves. A weaker kick tears the group apart, so this doesn't show how strongly its leading atom is held. Its own record lists doubts.", "r²SCAN": 32.3}]}, {"quantity": "the frozen removal energy, in eV", "methods_and_checks": ["In VASP, on few k-points. The energy to take the kicked atoms far away with every atom frozen, theirs and the slab's, as single points on the r²SCAN structure. The slab and the free atoms are each neutral, and each the lowest that a few starting spins led to. The other methods start from r²SCAN's electronic states, and only rVV10 has long-range dispersion. Nothing relaxes, so it's more than a desorption energy. It can't be measured."], "members": [{"member": "Cl from atom 152, with 0 bonds to the rest", "note": "Its own record lists doubts.", "r²SCAN": 5.46, "r²SCAN+rVV10": 5.53, "PBEsol": 5.58, "RPBE": 5.05, "HSE06": 5.41}, {"member": "NH₃ from atom 132, with 1 bond to Si", "note": "Its own record lists doubts.", "r²SCAN": 3.13, "r²SCAN+rVV10": 3.3, "PBEsol": 3.08, "RPBE": 2.32, "HSE06": 3.1}, {"member": "Si(NH₃) from atom 103, with 3 bonds to N", "note": "Its own record lists doubts.", "r²SCAN": 15.79, "r²SCAN+rVV10": 16.14, "PBEsol": 16.0, "RPBE": 14.06, "HSE06": 16.48}], "agreement": {"margin": 0.1, "all methods": {"on_each_member's_sign": {"agree": 3, "disagree": 0}, "on_each_pair's_order": {"agree": 3, "disagree": 0}}, "r²SCAN+rVV10 against r²SCAN": {"on_each_member's_sign": {"agree": 3, "disagree": 0}, "on_each_pair's_order": {"agree": 3, "disagree": 0}, "mean_difference": 0.197, "mean_absolute_difference_as_percent_of_the_mean_size": 2.4, "mean_absolute_difference_in_changes_between_members_as_percent_of_their_mean_size": 2.2}, "PBEsol against r²SCAN": {"on_each_member's_sign": {"agree": 3, "disagree": 0}, "on_each_pair's_order": {"agree": 3, "disagree": 0}, "mean_difference": 0.0933, "mean_absolute_difference_as_percent_of_the_mean_size": 1.6, "mean_absolute_difference_in_changes_between_members_as_percent_of_their_mean_size": 2.1}, "RPBE against r²SCAN": {"on_each_member's_sign": {"agree": 3, "disagree": 0}, "on_each_pair's_order": {"agree": 3, "disagree": 0}, "mean_difference": -0.983, "mean_absolute_difference_as_percent_of_the_mean_size": 12.1, "mean_absolute_difference_in_changes_between_members_as_percent_of_their_mean_size": 10.4}, "HSE06 against r²SCAN": {"on_each_member's_sign": {"agree": 3, "disagree": 0}, "on_each_pair's_order": {"agree": 3, "disagree": 0}, "mean_difference": 0.203, "mean_absolute_difference_as_percent_of_the_mean_size": 3.2, "mean_absolute_difference_in_changes_between_members_as_percent_of_their_mean_size": 5.8}}}]}